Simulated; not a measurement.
{"material": "amorphous TiO₂", "defect": "O vacancy", "method": "These results are calculated by density functional theory, in the hybrid HSE06 unless a key names another functional. The film is modelled by 6 periodic cells, with no surface, which were chosen from 8 for a low energy and a wide gap. First the learned potential PET-MAD-S 1.6 quenched them from the melt at about 50 K/ps, with springs to keep hot anions from pairing. r²SCAN then aged each by keeping whichever of over 100 local disturbances lowered it, and r²SCAN+rVV10 relaxed it to zero stress. Plain r²SCAN then relaxed its atoms once more. Each site is a random O atom of a cell. The film only relaxes about the defect, and isn't melted or annealed with it. The search can move the defect by a bond or more, and to another place at each charge. Our plane-wave PAW DFT code relaxed each charge at fixed volume and spin, first in r²SCAN (500 eV) from distorted starts and from the neighbouring charges' structures, and then in HSE06 (450 eV) from the best of those, at Γ. Spin–orbit coupling and zero-point motion are left out. Charged cells have Kumagai and Oba's correction, and vertical levels that of Gake et al., both in our own code, with the film's dielectric constants from perturbation theory in r²SCAN, at Γ in one to three of its cells. A carrier that is trapped away from the defect gets a point charge of its own, even in a neutral cell. Where such a neutral has one pair and no spin, the defect's point charge is shifted by the dipole of the ions' moves. With a distant carrier the correction is rough, and can be off by more than the error stated below.", "known_error": "In our tests, mostly on vacancies, H and main-group guests in oxides and nitrides, a site's thermodynamic level in HSE06 moved by 0.05 eV in VASP at the same structures (root mean square), by 0.2 in a cell four times as large, and by 0.2 with 60% more starts, which moved a mean of six sites by 0.1. Most hardly moved, and a few by 1 eV or more. Those starts moved HSE06's vertical levels by 0.4 eV, and formation energies in both HSE06 and r²SCAN by 0.2, apart from two sites in Si₃N₄. Where we compared them, HSE06's gaps of such cells lay from about 1.5 eV under measured ones (SiO₂ and AlN) to about 1 over (Nb₂O₅), so whether a level near an edge is in a real film's gap isn't settled.", "check_against_measurements": "In HSE06, eleven vertical levels in amorphous oxides were 0.9 eV from measured absorption, photoemission and detrapping energies (root mean square), which misses our bar of 0.6, though an absorption also has the attraction that these leave out. The error in a change was 1.2 eV, against 2.1 for predicting none. HSE06's thermodynamic levels in two silicate glasses failed against redox potentials in melts: under 80% of pairs were in order, and changes were worse than predicting none. A melt compensates each charge and these cells don't, and the errors follow the defect's charge, by about 1 eV for each unit.", "definitions": "A level is the Fermi level at which two relaxed charges are equal in energy, whatever barrier lies between them. A vertical level keeps the atoms of its first charge, and has no attraction between electron and hole. Each method's edges are its own highest filled and lowest empty levels of the same cell with nothing added. They can be tail states, and they and the film's own traps can lie on the miscoordinated atoms that a fast quench leaves. U is the level at which a charge gains an electron less that at which it loses one. It is given only at sites where every carrier is on or beside the defect, so its mean needn't be the difference of the mean levels. A carrier counts as spread if under about half of it lies in a sphere of 15 atoms' volume. So small a cell can't hold a shallow, hydrogen-like state. A state with no unpaired electron is spin-restricted. Each method has its own state of each charge, which is the lowest that it found before any correction, except that one with a spread carrier has to be 0.7 eV lower to count, and one with a carrier trapped elsewhere 0.5 eV. Charges that weren't tried can be lower, as the film itself can trap further carriers. A bond is any contact within 0.45 Å of the covalent radii's sum that no third atom bridges at over 80°. But two cations, or two anions, that have two N or O neighbours in common count as bonded only if they share a filled orbital near the gap. Formation energies have the Fermi level at the method's own valence edge, and exchange atoms with O₂ molecules. They leave out what the glass itself gained, where undoing the defect shows a gain. That as first relaxed is of the vacancy where it was made, with no search. An atom's spin or share is that in its Voronoi cell. Where a state lists contacts between the film's cations, two that have an N or O neighbour in common appear only if they share a filled orbital near the gap. A real bond can be missing from that list.", "charges_tried": ["+2", "+1", "0", "−1", "−2"], "site": "7 of 12", "place_angstrom": [6.21, 4.44, 9.73], "bonds_of_the_O_that_was_there_in_r2scan": "Ti at 1.87, Ti at 1.95, Ti at 2.00 Å", "the_host_cells_atoms_by_number_of_bonds_in_r2scan": {"O": {"2": 14, "3": 55, "4": 3}, "Ti": {"4": 1, "5": 11, "6": 22, "7": 2}}, "structure_before_relaxing_made_from_the_r2scan_host": {"lattice_angstrom": [[10.664, 0.099, 0.021], [0.099, 10.546, 0.112], [0.021, 0.118, 11.075]], "positions_angstrom": {"O1": [8.8, 3.4, 10.56], "O2": [9.72, 7.33, 10.16], "O3": [4.75, 6.49, 8.78], "O4": [3.1, 1.81, 10.62], "O5": [5.94, 9.86, 2.09], "O6": [5.13, 2.06, 8.07], "O7": [6.82, 10.5, 8.27], "O8": [3.29, 4.92, 2.75], "O9": [7.16, 10.32, 5.16], "O10": [10.29, 5.09, 1.02], "O11": [1.79, 2.48, 8.04], "O12": [2.86, 7.14, 7.31], "O13": [4.77, 0.85, 5.67], "O14": [10.26, 10.37, 5.11], "O15": [7.7, 7.9, 4.35], "O16": [4.46, 7.49, 2.28], "O17": [3.17, 9.18, 0.49], "O18": [6.52, 1.99, 11.0], "O19": [8.03, 10.03, 11.21], "O20": [10.56, 7.24, 7.83], "O21": [1.97, 7.42, 9.89], "O22": [2.68, 9.36, 2.98], "O23": [3.44, 0.05, 8.22], "O24": [3.84, 6.53, 4.94], "O25": [1.55, 10.35, 9.68], "O26": [4.18, 1.03, 3.21], "O27": [5.15, 9.0, 4.48], "O28": [8.65, 10.0, 3.05], "O29": [1.54, 6.83, 1.8], "O30": [9.84, 3.79, 7.91], "O31": [1.67, 1.27, 3.7], "O32": [7.6, 3.96, 4.65], "O33": [9.68, 2.14, 3.57], "O34": [9.09, 7.87, 1.73], "O35": [2.23, 4.7, 11.14], "O36": [9.08, 6.11, 3.54], "O37": [8.79, 5.57, 6.03], "O38": [9.51, 9.46, 8.94], "O39": [1.17, 9.17, 7.6], "O40": [0.3, 9.16, 2.86], "O41": [4.83, 3.27, 4.34], "O42": [8.1, 3.45, 1.87], "O43": [4.47, 4.78, 6.66], "O44": [0.3, 9.07, 0.34], "O45": [8.47, 1.62, 6.17], "O46": [6.2, 7.94, 11.08], "O47": [2.41, 3.32, 5.16], "O48": [3.74, 4.14, 9.2], "O49": [6.92, 1.63, 3.42], "O50": [5.19, 10.28, 10.47], "O51": [0.47, 2.68, 10.43], "O52": [5.61, 3.86, 1.54], "O53": [7.49, 5.64, 0.33], "O54": [10.56, 7.53, 4.98], "O55": [2.18, 8.62, 5.2], "O56": [6.32, 6.72, 5.97], "O57": [9.71, 1.13, 1.04], "O58": [5.24, 8.75, 7.02], "O59": [1.5, 4.92, 8.7], "O60": [6.12, 5.5, 3.34], "O61": [4.41, 6.05, 11.19], "O62": [0.78, 4.79, 3.56], "O63": [0.85, 3.05, 1.94], "O64": [8.29, 8.88, 6.92], "O65": [8.31, 1.38, 9.09], "O66": [10.45, 3.67, 5.52], "O67": [1.2, 5.61, 6.14], "O68": [10.38, 1.09, 7.86], "O69": [7.39, 6.85, 8.74], "O70": [2.15, 0.57, 5.9], "O71": [7.06, 3.81, 7.34], "Ti72": [9.82, 2.92, 1.1], "Ti73": [3.1, 5.91, 9.79], "Ti74": [6.64, 3.42, 3.13], "Ti75": [5.33, 3.8, 8.12], "Ti76": [3.32, 10.65, 10.24], "Ti77": [4.73, 5.55, 1.94], "Ti78": [8.93, 7.76, 8.34], "Ti79": [7.44, 5.97, 4.61], "Ti80": [0.98, 4.05, 7.27], "Ti81": [3.41, 1.68, 4.71], "Ti82": [3.72, 8.1, 3.95], "Ti83": [9.38, 8.11, 3.58], "Ti84": [5.81, 10.7, 3.7], "Ti85": [1.64, 8.59, 1.57], "Ti86": [0.62, 2.85, 3.87], "Ti87": [0.65, 8.61, 9.5], "Ti88": [4.6, 6.89, 6.95], "Ti89": [1.29, 10.05, 4.34], "Ti90": [9.83, 2.5, 9.2], "Ti91": [6.24, 6.41, 10.04], "Ti92": [1.54, 0.41, 7.6], "Ti93": [1.39, 4.95, 1.73], "Ti94": [1.28, 7.54, 6.52], "Ti95": [9.12, 6.42, 0.58], "Ti96": [3.77, 4.58, 4.9], "Ti97": [5.05, 0.29, 7.38], "Ti98": [10.35, 5.62, 4.93], "Ti99": [9.4, 9.91, 1.3], "Ti100": [5.06, 8.83, 0.93], "Ti101": [8.68, 0.77, 4.37], "Ti102": [2.23, 3.2, 9.84], "Ti103": [8.46, 3.6, 6.33], "Ti104": [6.75, 8.65, 5.86], "Ti105": [7.0, 3.58, 0.18], "Ti106": [6.84, 0.49, 10.09], "Ti107": [8.76, 10.77, 7.73]}}, "gap_in_hse06_ev": 4.27, "gap_in_r2scan_ev": 3.01, "levels": [{"charges": "+2/+1", "above_valence_edge_in_hse06_ev": null, "below_conduction_edge_in_hse06_ev": null, "notes_on_hse06": ["Here there is no value, as our model of point charges can't reliably place the carriers of charge +1."]}, {"charges": "+1/0", "above_valence_edge_in_hse06_ev": null, "below_conduction_edge_in_hse06_ev": null, "notes_on_hse06": ["Here there is no value, as our model of point charges can't reliably place the carriers of charge +1 and 0."]}, {"charges": "0/−1", "above_valence_edge_in_hse06_ev": null, "below_conduction_edge_in_hse06_ev": null, "notes_on_hse06": ["Here there is no value, as our model of point charges can't reliably place the carriers of charge 0."]}, {"charges": "−1/−2", "above_valence_edge_in_hse06_ev": 3.78, "below_conduction_edge_in_hse06_ev": 0.49, "notes_on_hse06": ["Here a carrier lies mainly on the film's atoms beyond the defect's first neighbours at charge −1 and −2, in a trap that the film has anyway or that the defect made, or the defect has moved."]}, {"charges": "+1/−1", "above_valence_edge_in_hse06_ev": null, "below_conduction_edge_in_hse06_ev": null, "notes_on_hse06": ["Here there is no value, as our model of point charges can't reliably place the carriers of charge +1."]}], "neutral_formation_energy_as_first_relaxed_in_hse06_ev": 5.29, "neutral_formation_energy_as_first_relaxed_in_r2scan_ev": 4.83, "states_in_hse06": [{"charge": "+2", "unpaired_electrons": 0, "lowest_of_the_charges_tried_at_fermi_levels": "unknown, as one charge has no reliable energy", "formation_energy_in_hse06_ev": -3.79, "formation_energy_in_r2scan_ev": -1.99, "correction_included_in_hse06_ev": 0.0, "O_atoms_that_moved_over_1.2_angstrom_and_may_have_moved_the_defect": 3, "unpaired_electrons_tried_in_either_method": [0], "starts": {"HSE06": 1, "r²SCAN": 13}, "largest_force_ev_per_angstrom": 0.007, "relaxed_positions_of_atoms_that_moved_over_0.15_angstrom": {"O3": [6.2, 4.45, 9.71], "O5": [5.93, 9.57, 1.98], "O12": [2.78, 6.94, 7.43], "O13": [4.68, 0.94, 5.79], "O16": [4.2, 7.53, 2.4], "O17": [3.1, 9.28, 0.61], "O20": [10.37, 7.23, 7.58], "O22": [2.59, 9.39, 3.11], "O26": [4.3, 0.89, 3.22], "O46": [5.29, 7.0, 11.43], "O48": [3.67, 4.25, 9.09], "O50": [5.19, 10.04, 10.49], "O52": [5.7, 4.06, 1.5], "O53": [7.63, 5.69, 0.18], "O60": [6.0, 5.59, 3.49], "O61": [4.76, 6.47, 8.73], "O64": [8.22, 9.01, 6.97], "O69": [7.32, 7.18, 8.91], "Ti73": [2.78, 6.07, 9.05], "Ti77": [4.87, 5.71, 2.09], "Ti80": [0.9, 3.92, 7.16], "Ti82": [3.67, 8.16, 4.09], "Ti84": [5.94, 10.57, 3.51], "Ti87": [0.67, 8.73, 9.62], "Ti91": [6.27, 6.28, 9.97], "Ti100": [4.87, 8.67, 0.9]}}, {"charge": "+1", "unpaired_electrons": 1, "carriers": "bound, but perhaps away from the defect", "lowest_of_the_charges_tried_at_fermi_levels": "unknown, as one charge has no reliable energy", "O_atoms_that_moved_over_1.2_angstrom_and_may_have_moved_the_defect": 3, "atoms_with_most_spin": [{"atom": "Ti88", "spin": 0.85, "from_where_the_vacancy_was_made_angstrom": 4.0, "bonds": "O at 1.92, O at 2.02, O at 2.04, O at 2.11, O at 2.12, O at 2.22 Å"}], "unpaired_electrons_tried_in_either_method": [1], "starts": {"HSE06": 2, "r²SCAN": 27}, "largest_force_ev_per_angstrom": 0.012, "relaxed_positions_of_atoms_that_moved_over_0.15_angstrom": {"O3": [6.19, 4.47, 9.69], "O5": [5.95, 9.56, 1.99], "O6": [5.13, 2.06, 8.23], "O12": [2.73, 6.91, 7.47], "O13": [4.67, 1.01, 5.86], "O16": [4.19, 7.55, 2.41], "O17": [3.1, 9.3, 0.62], "O20": [10.34, 7.23, 7.57], "O22": [2.59, 9.37, 3.14], "O26": [4.3, 0.85, 3.26], "O41": [4.84, 3.21, 4.18], "O43": [4.53, 4.69, 6.55], "O46": [5.34, 7.03, 11.48], "O48": [3.66, 4.24, 9.05], "O49": [6.91, 1.62, 3.27], "O50": [5.2, 10.07, 10.51], "O52": [5.71, 4.09, 1.49], "O53": [7.63, 5.7, 0.17], "O58": [5.29, 8.91, 7.03], "O59": [1.34, 4.94, 8.67], "O60": [6.0, 5.6, 3.49], "O61": [4.67, 6.55, 8.89], "O64": [8.24, 9.04, 6.98], "O69": [7.3, 7.15, 8.86], "Ti73": [2.76, 6.1, 9.11], "Ti77": [4.87, 5.73, 2.09], "Ti80": [0.88, 3.94, 7.17], "Ti82": [3.67, 8.15, 4.13], "Ti84": [5.96, 10.55, 3.53], "Ti87": [0.65, 8.77, 9.65], "Ti100": [4.87, 8.68, 0.93]}}, {"charge": "0", "unpaired_electrons": 2, "carriers": "bound, but perhaps away from the defect", "lowest_of_the_charges_tried_at_fermi_levels": "unknown, as one charge has no reliable energy", "formation_energy_in_r2scan_ev": 3.83, "O_atoms_that_moved_over_1.2_angstrom_and_may_have_moved_the_defect": 3, "atoms_with_most_spin": [{"atom": "Ti88", "spin": 0.85, "from_where_the_vacancy_was_made_angstrom": 4.0, "bonds": "O at 1.95, O at 2.01, O at 2.03, O at 2.12, O at 2.15, O at 2.16 Å"}, {"atom": "Ti75", "spin": 0.8, "from_where_the_vacancy_was_made_angstrom": 2.0, "bonds": "O at 1.86, O at 1.96, O at 1.99, O at 2.01, O at 2.09 Å"}], "other_minima": [{"uncorrected_energy_over_this_in_hse06_ev": -0.36, "unpaired_electrons": 2, "carriers": "some trapped elsewhere in the film"}, {"uncorrected_energy_over_this_in_hse06_ev": 0.5, "unpaired_electrons": 0}, {"uncorrected_energy_over_this_in_hse06_ev": 1.65, "unpaired_electrons": 0}], "unpaired_electrons_tried_in_either_method": [0, 2], "starts": {"HSE06": 5, "r²SCAN": 29}, "largest_force_ev_per_angstrom": 0.027, "relaxed_positions_of_atoms_that_moved_over_0.15_angstrom": {"O3": [6.2, 4.47, 9.73], "O5": [5.87, 9.59, 2.01], "O6": [5.38, 1.72, 8.73], "O7": [6.92, 10.38, 8.36], "O8": [3.29, 4.99, 2.52], "O12": [2.73, 6.87, 7.48], "O13": [4.69, 1.28, 6.18], "O16": [4.16, 7.54, 2.43], "O17": [3.07, 9.26, 0.63], "O20": [10.36, 7.17, 7.61], "O22": [2.6, 9.4, 3.14], "O26": [4.28, 0.81, 3.57], "O30": [9.88, 3.68, 7.77], "O35": [2.24, 4.83, 11.02], "O39": [1.19, 9.08, 7.72], "O43": [4.62, 4.71, 6.66], "O46": [5.33, 7.01, 11.51], "O47": [2.51, 3.37, 5.45], "O49": [6.84, 1.62, 3.27], "O50": [5.17, 10.02, 10.52], "O52": [5.69, 4.09, 1.51], "O53": [7.61, 5.73, 0.21], "O55": [2.13, 8.59, 5.33], "O59": [1.4, 4.84, 8.54], "O60": [5.97, 5.58, 3.51], "O61": [4.62, 6.55, 8.96], "O69": [7.29, 7.08, 8.82], "O71": [7.09, 3.62, 7.29], "Ti73": [2.75, 5.99, 9.15], "Ti75": [5.35, 3.5, 8.21], "Ti77": [4.83, 5.73, 2.08], "Ti80": [1.04, 3.83, 7.01], "Ti81": [3.47, 1.7, 4.9], "Ti82": [3.66, 8.14, 4.14], "Ti84": [5.96, 10.54, 3.57], "Ti85": [1.54, 8.6, 1.71], "Ti86": [0.59, 2.79, 3.72], "Ti87": [0.63, 8.71, 9.66], "Ti91": [6.21, 6.28, 9.95], "Ti93": [1.5, 4.97, 1.61], "Ti94": [1.16, 7.43, 6.54], "Ti96": [3.88, 4.6, 5.04], "Ti97": [5.07, 0.21, 7.57], "Ti99": [9.26, 9.96, 1.26], "Ti100": [4.84, 8.67, 0.93], "Ti106": [6.74, 0.61, 10.05]}}, {"charge": "−1", "unpaired_electrons": 1, "carriers": "some trapped elsewhere in the film", "lowest_of_the_charges_tried_at_fermi_levels": "unknown, as one charge has no reliable energy", "formation_energy_in_hse06_ev": 7.02, "correction_included_in_hse06_ev": 0.14, "O_atoms_that_moved_over_1.2_angstrom_and_may_have_moved_the_defect": 3, "atoms_with_most_spin": [{"atom": "Ti100", "spin": 0.87, "from_where_the_vacancy_was_made_angstrom": 5.1, "bonds": "O at 1.82, O at 1.97, O at 2.03, O at 2.04, O at 2.15 Å"}, {"atom": "Ti88", "spin": 0.84, "from_where_the_vacancy_was_made_angstrom": 4.0, "bonds": "O at 1.94, O at 2.01, O at 2.02, O at 2.12, O at 2.13, O at 2.15 Å"}, {"atom": "Ti89", "spin": -0.83, "from_where_the_vacancy_was_made_angstrom": 8.8, "bonds": "O at 1.98, O at 2.01, O at 2.04, O at 2.04, O at 2.11, O at 2.13 Å"}], "other_minima": [{"uncorrected_energy_over_this_in_hse06_ev": 0.01, "unpaired_electrons": 3}], "unpaired_electrons_tried_in_either_method": [1, 3], "starts": {"HSE06": 4, "r²SCAN": 33}, "largest_force_ev_per_angstrom": 0.023, "relaxed_positions_of_atoms_that_moved_over_0.15_angstrom": {"O3": [6.21, 4.46, 9.73], "O6": [5.22, 1.98, 8.37], "O8": [3.29, 4.95, 2.5], "O12": [2.75, 6.86, 7.47], "O13": [4.72, 1.02, 5.95], "O14": [10.12, 10.33, 5.18], "O16": [4.27, 7.45, 2.51], "O17": [3.05, 9.27, 0.56], "O20": [10.32, 7.21, 7.55], "O22": [2.61, 9.29, 3.11], "O26": [4.18, 0.88, 3.4], "O30": [9.88, 3.7, 7.77], "O31": [1.71, 1.43, 3.82], "O35": [2.27, 4.82, 11.0], "O43": [4.67, 4.71, 6.69], "O46": [5.26, 6.88, 11.51], "O47": [2.52, 3.37, 5.55], "O49": [6.81, 1.65, 3.28], "O52": [5.71, 4.02, 1.49], "O53": [7.62, 5.7, 0.19], "O55": [2.18, 8.51, 5.35], "O59": [1.43, 4.85, 8.53], "O61": [4.64, 6.54, 8.94], "O69": [7.27, 7.17, 8.89], "Ti72": [9.87, 2.96, 0.95], "Ti73": [2.75, 6.02, 9.14], "Ti75": [5.35, 3.68, 8.2], "Ti77": [4.85, 5.7, 2.06], "Ti80": [1.04, 3.84, 6.99], "Ti82": [3.67, 8.12, 4.15], "Ti84": [5.86, 10.6, 3.57], "Ti86": [0.55, 2.8, 3.71], "Ti87": [0.64, 8.75, 9.63], "Ti93": [1.54, 4.97, 1.61], "Ti96": [3.85, 4.57, 5.08], "Ti97": [5.05, 0.19, 7.49], "Ti100": [4.87, 8.67, 0.98]}}, {"charge": "−2", "unpaired_electrons": 2, "carriers": "some trapped elsewhere in the film", "lowest_of_the_charges_tried_at_fermi_levels": "unknown, as one charge has no reliable energy", "formation_energy_in_hse06_ev": 10.8, "formation_energy_in_r2scan_ev": 9.79, "correction_included_in_hse06_ev": 0.23, "O_atoms_that_moved_over_1.2_angstrom_and_may_have_moved_the_defect": 3, "atoms_with_most_spin": [{"atom": "Ti88", "spin": 0.85, "from_where_the_vacancy_was_made_angstrom": 4.0, "bonds": "O at 1.94, O at 1.99, O at 2.03, O at 2.12, O at 2.15, O at 2.16 Å"}, {"atom": "Ti89", "spin": -0.85, "from_where_the_vacancy_was_made_angstrom": 8.9, "bonds": "O at 1.95, O at 2.02, O at 2.04, O at 2.05, O at 2.12, O at 2.15 Å"}, {"atom": "Ti80", "spin": 0.84, "from_where_the_vacancy_was_made_angstrom": 5.9, "bonds": "O at 1.97, O at 2.00, O at 2.03, O at 2.07, O at 2.09, O at 2.16 Å"}, {"atom": "Ti74", "spin": 0.78, "from_where_the_vacancy_was_made_angstrom": 4.5, "bonds": "O at 1.86, O at 1.97, O at 2.08, O at 2.12, O at 2.17, O at 2.21 Å"}], "other_minima": [{"uncorrected_energy_over_this_in_hse06_ev": 0.0, "unpaired_electrons": 4}, {"uncorrected_energy_over_this_in_hse06_ev": 0.33, "unpaired_electrons": 4}, {"uncorrected_energy_over_this_in_hse06_ev": 1.58, "unpaired_electrons": 0, "carriers": "on or beside the defect"}], "unpaired_electrons_tried_in_either_method": [0, 2, 4], "starts": {"HSE06": 5, "r²SCAN": 35}, "largest_force_ev_per_angstrom": 0.025, "relaxed_positions_of_atoms_that_moved_over_0.15_angstrom": {"O3": [6.26, 4.45, 9.69], "O5": [5.89, 9.61, 2.03], "O6": [5.22, 1.97, 8.36], "O11": [1.83, 2.34, 8.17], "O12": [2.76, 6.87, 7.51], "O13": [4.66, 1.02, 5.95], "O14": [10.06, 10.34, 5.17], "O16": [4.2, 7.53, 2.42], "O17": [3.1, 9.26, 0.63], "O20": [10.37, 7.21, 7.6], "O22": [2.55, 9.31, 3.15], "O26": [4.21, 0.86, 3.38], "O30": [9.79, 3.69, 7.8], "O31": [1.7, 1.41, 3.8], "O35": [2.32, 4.86, 11.07], "O39": [1.23, 9.09, 7.76], "O40": [0.15, 9.22, 2.85], "O46": [5.37, 7.04, 11.5], "O47": [2.46, 3.37, 5.4], "O49": [6.84, 1.59, 3.3], "O50": [5.21, 10.04, 10.53], "O52": [5.64, 4.16, 1.35], "O53": [7.64, 5.7, 0.18], "O55": [2.2, 8.54, 5.38], "O59": [1.48, 4.83, 8.58], "O60": [6.01, 5.53, 3.45], "O61": [4.67, 6.51, 8.95], "O69": [7.3, 7.13, 8.86], "Ti72": [9.86, 2.99, 0.95], "Ti73": [2.75, 5.96, 9.19], "Ti77": [4.83, 5.71, 2.08], "Ti80": [1.04, 3.81, 6.95], "Ti82": [3.64, 8.14, 4.15], "Ti84": [5.9, 10.6, 3.57], "Ti85": [1.55, 8.6, 1.72], "Ti87": [0.65, 8.71, 9.63], "Ti89": [1.23, 10.08, 4.5], "Ti91": [6.23, 6.29, 9.96], "Ti93": [1.52, 4.97, 1.62], "Ti100": [4.87, 8.68, 0.96]}}]}